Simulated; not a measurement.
{"formula": "BaGa2GeS6", "space_group": "C2/c", "property": "effective masses", "method": {"name": "r²SCAN+rVV10 without spin–orbit coupling or phonons, as the bare bands' conductivity masses, averaged over each edge's carriers at 300 K", "program": "The DFT code and BoltzTraP2 26.3.1", "known_error": "In our tests against HSE06 with spin–orbit coupling, r²SCAN's mean masses were 8% off for the electrons of 12 semiconductors and 13% off for the holes of nine, which were mostly too light."}, "notes": ["A carrier's mass is the harmonic mean over directions.", "The distance to the next band is the least at one k-point, among the states within 0.1 eV of the edge.", "Coordinates of k are in the reciprocal axes of the conventional cell.", "The remaining notes are on the crystal's structure and ground state.", "The gap in r²SCAN+rVV10 is typically 20 to 30% too narrow, by our tests."], "structure": {"cell": {"a": 11.71, "b": 13.627, "c": 6.941, "beta": 112.88}, "sites": [["Ba", "4e", 0, 0.1583, 0.25], ["Ga", "8f", 0.2493, 0.0791, 0.8603], ["Ge", "4e", 0, 0.7017, 0.25], ["S", "8f", 0.0498, 0.3813, 0.0462], ["S", "8f", 0.1618, 0.2274, 0.7145], ["S", "8f", 0.1643, 0.0244, 0.0784]], "relaxed_in": "r²SCAN+rVV10", "starting_structure": "a calculated one from the Alexandria database"}, "values": {"electron_mass_mₑ": 0.94, "electron_masses_by_direction_mₑ": {"at 17° from a": 0.69, "at 17° from the normal to the ab plane": 0.85, "along b": 1.8}, "electron_density_of_states_mass_mₑ": 0.97, "effective_density_of_conduction_states_at_300_K_per_cm3": 2.4e+19, "conduction_bottom_at": "zone-boundary point k = (0, 1, 0)", "distance_to_the_next_conduction_band_eV": 0.28, "hole_mass_mₑ": 1.2, "hole_masses_by_direction_mₑ": {"along b": 0.79, "normal to the bc plane": 0.92, "along c": 4.4}, "hole_density_of_states_mass_mₑ": 1.4, "effective_density_of_valence_states_at_300_K_per_cm3": 3.9e+19, "valence_top_at": "zone-boundary point k = (0, 1, 0)", "distance_to_the_next_valence_band_eV": 0.33}, "ground_state": {"method": "r²SCAN+rVV10", "program": "dft", "energy_above_hull_meV_per_atom": 94, "magnetic_order": "none"}, "notes_on_the_results": {"notes": ["The remaining notes are on the crystal's structure and ground state.", "The crystal lies 94 meV per atom above another structure of this formula, one from the Materials Project in space group P1."]}, "run_times": {"this_property": ["r²SCAN+rVV10 single point with band energies, 5 runs (20 atoms, 24 k-points): from 13 s (bands at 33 k-points) to 40 s (bands at 320 k-points) on 16 vCPUs (AMD EPYC), summing to 2.4 min.", "BoltzTraP2, band interpolation and Boltzmann transport (20 atoms, 7 bands, 491 irreducible k-points): 3 s on 4 vCPUs (AMD EPYC).", "Together these used 39 vCPU-minutes."]}}